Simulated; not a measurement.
{"formula": "Zn2MoO4(TeO3)", "space_group": "P2_1", "property": "relaxed structure and ground state", "method": {"name": "SCAN", "program": "VASP 6.6.1", "in_general": "The crystal is relaxed with density functional theory in VASP, a plane-wave PAW code, using SCAN, a meta-GGA functional, with spin. DFT starts from a learned potential's guess (PET-MAD or PET-OMat) where that lies near the starting structure, and from the starting structure too where the guess goes far. A few collinear magnetic orders are tried wherever a moment survives, and the relaxation keeps the starting symmetry unless such an order lowers it. All this is at 0 K, for perfectly ordered crystals, without zero-point energy, spin–orbit coupling, a Hubbard U or long-range dispersion forces. VASP gives the energies, forces and stresses, and our own optimiser moves the atoms and the cell, with the stress corrected for the finite cutoff."}, "values": {"volume_Å3_per_atom": 14.01, "density_g_per_cm3": 5.02, "formation_energy_eV_per_atom": -1.697, "band_gap_eV": 3.76, "least_direct_gap_eV": 3.81, "magnetic_order": "none"}, "structure": {"cell": {"a": 5.151, "b": 8.375, "c": 7.244, "beta": 99.35}, "sites": [["Zn", "2a", 0.0235, 0, 0.2614], ["Zn", "2a", 0.449, 0.1779, 0.9866], ["Mo", "2a", 0.4236, 0.6705, 0.4841], ["Te", "2a", 0.0143, 0.8908, 0.8558], ["O", "2a", 0.1869, 0.3468, 0.9535], ["O", "2a", 0.206, 0.6977, 0.8666], ["O", "2a", 0.2233, 0.5189, 0.5528], ["O", "2a", 0.2448, 0.8495, 0.4492], ["O", "2a", 0.2541, 0.9892, 0.049], ["O", "2a", 0.2857, 0.1947, 0.3451], ["O", "2a", 0.4965, 0.1102, 0.734]], "relaxed_in": "SCAN", "starting_structure": "a measured one from the Crystallography Open Database", "before_relaxation": {"space_group": "P2_1", "cell": {"a": 5.178, "b": 8.409, "c": 7.241, "beta": 99.35}, "sites": [["Zn", "2a", 0.022, 0, 0.2605], ["Zn", "2a", 0.4488, 0.1796, 0.9894], ["Mo", "2a", 0.4222, 0.6718, 0.4842], ["Te", "2a", 0.0161, 0.8909, 0.855], ["O", "2a", 0.1885, 0.3497, 0.9567], ["O", "2a", 0.2038, 0.6986, 0.8655], ["O", "2a", 0.2233, 0.5185, 0.551], ["O", "2a", 0.2439, 0.848, 0.4499], ["O", "2a", 0.2551, 0.9883, 0.0461], ["O", "2a", 0.2916, 0.1963, 0.3427], ["O", "2a", 0.4939, 0.1125, 0.7319]]}}, "measured": ["Measured at 293 K: a = 5.178 Å, b = 8.409 Å, c = 7.241 Å and β = 99.35° (Nguyen et al., Inorganic Chemistry, 2011; COD 4325287). The relaxed volume is 0.9% smaller. In the measured cell, the relaxed fractional coordinates put every atom within 0.04 Å of its measured place."], "notes_on_the_results": {"notes": ["Relaxed Zn₂MoO₄(TeO₃): space group P2_1, 22 atoms in the primitive cell, 14.01 Å³ per atom, 5.02 g/cm³", "Neighbours: Zn1 has 6 O at 2.00 to 2.17 Å [ZnO₆ octahedron, angles 74 to 106°]. Zn2 has 4 O at 1.92 to 1.97 Å [ZnO₄ tetrahedron, angles 97 to 124°]. Mo has 4 O (2 at 1.76, 1 at 1.77 and 1 at 1.79 Å) [MoO₄ tetrahedron]. Te has 3 O (2 at 1.89 and 1 at 1.90 Å) [TeO₃ trigonal pyramid]. O1 and O5 have 1 Te at 1.89 to 1.90 Å and 2 Zn at 1.94 to 2.17 Å. O2 has 1 Te at 1.89 Å and 2 Zn at 1.92 and 2.15 Å. O3, O4, O6 and O7 have 1 Mo at 1.76 to 1.79 Å and 1 Zn at 1.97 to 2.14 Å (Mo–O–Zn 122 to 147°). The shortest Zn–Mo distance is 3.44 Å and Zn–Zn 3.52 Å.", "Formation energy: −1.697 eV per atom, from hcp Zn (space group P6_3/mmc), bcc Mo (space group Im-3m), trigonal Te (space group P3_121) and O₂ molecules.", "Magnetism: no moments survive from a start with parallel spins.", "Band gap (SCAN): 3.76 eV, indirect, from a point near k = (0, 0.33, 0) to Γ. At their nearest, the two edges' k-points lie 0.25 Å⁻¹ apart. The least direct gap is 3.81 eV, at Γ. Here k is in the reciprocal axes of the conventional cell."]}, "run_times": {"this_calculation": ["The learned potential PET-MAD, first guess at the structure, which DFT may not use (22 atoms): 12 s on 4 vCPUs (AMD EPYC).", "VASP, SCAN single point (22 atoms, 20 k-points, spin-polarised, light settings): 10 min on 4 vCPUs (AMD EPYC).", "VASP, SCAN single point (22 atoms, 72 k-points): 6.2 min on 16 vCPUs (AMD EPYC).", "The learned potential PET-OMat, finite-difference Hessian to precondition DFT's relaxation (22 atoms): 13 s on 4 vCPUs (AMD EPYC).", "VASP, SCAN relaxation (22 atoms, 20 k-points, 6 steps): 15 min on 16 vCPUs (AMD EPYC).", "VASP, SCAN single point with band energies (22 atoms, 36 k-points, bands at 108 k-points): 19 min on 16 vCPUs (AMD EPYC).", "Together these used 12 vCPU-hours."]}}